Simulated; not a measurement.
{"formula": "Y7PdBr12", "space_group": "R-3", "property": "electric field gradients and quadrupole couplings", "method": {"name": "r²SCAN+rVV10", "program": "dft", "known_error": "In our tests on 74 crystals, none a known magnet or with a U, 83 quadrupole couplings lay typically 10% from the measured ones, but small ones can be far off, and in four salts with nearly degenerate d orbitals Fe's Mössbauer splittings were mostly 1.6 to 3 times too large."}, "notes": ["The gradients are for atoms at rest. Vzz is the tensor's principal value of largest size. A coupling is the size of eQVzz/h, for the isotope's tabulated quadrupole moment Q (Stone, IAEA, INDC(NDS)-0833, 2021). A site's number counts its element's sites in the structure's order.", "The gradients are those of the magnetic state, whose order, uneven filling of the orbitals or slight distortion can give a site a gradient or an asymmetry that the structure's symmetry forbids. Where it makes a site's atoms differ, the largest is given. An NQR line leaves out the hyperfine field of that order, which would split it.", "The remaining notes are on the crystal's structure and ground state.", "r²SCAN+rVV10 can choose the wrong magnetic order, or give one to a crystal that really has none."], "caution": "Some of these results are doubtful; see the notes after them.", "values": {"sites": {"Y1": {"Vzz_1e21_V_per_m2": -2.78, "asymmetry": 0.0}, "Y2": {"Vzz_1e21_V_per_m2": -8.76, "asymmetry": 0.25}, "Pd": {"Vzz_1e21_V_per_m2": null}, "Br1": {"Vzz_1e21_V_per_m2": -11.1, "asymmetry": 0.88, "Vzz_axis": "at 90° to its shortest bond (to Y)", "isotope": "79Br", "quadrupole_coupling_size_MHz": 82.6, "highest_NQR_line_MHz": 46.3}, "Br2": {"Vzz_1e21_V_per_m2": -2.59, "asymmetry": 0.99, "isotope": "79Br", "quadrupole_coupling_size_MHz": 19.3, "highest_NQR_line_MHz": 11.1}}}, "structure": {"cell": {"a": 14.602, "c": 9.871}, "sites": [["Y", "3a", 0, 0, 0], ["Y", "18f", 0.0455, 0.1672, 0.3423], ["Pd", "3b", 0, 0, 0.5], ["Br", "18f", 0.0208, 0.5873, 0.161], ["Br", "18f", 0.0509, 0.1849, 0.8449]], "relaxed_in": "r²SCAN+rVV10", "starting_structure": "a guess, made by putting other elements into a known structure and scaling its cell"}, "ground_state": {"method": "r²SCAN+rVV10", "program": "dft", "energy_above_hull_meV_per_atom": 23, "magnetic_order": "antiferromagnetic"}, "notes_on_the_results": {"notes": ["In 10²¹ V/m², Vzz comes out as +0.34 (asymmetry 0.00) at Pd. That isn't given as a value, since it's what is left of large parts that cancel, on which our codes have disagreed.", "By Löwdin's projections, Br1's p orbital along the axis of Vzz holds 1.88 electrons, and the two across it 1.78 each on average; Br2's p orbital along the axis of Vzz holds 1.80 electrons, and the two across it 1.79 each on average. These counts move charge from anions to cations, so they compare only between sites with like neighbours, and to about 0.03 electron. In our tests an imbalance of under 0.2 electron followed the gradient poorly.", "Where the asymmetry is near 1, Vzz's sign and axis say little.", "The remaining notes are on the crystal's structure and ground state.", "In r²SCAN+rVV10, a gap as narrow as this crystal's is often half the real one, or less."]}, "run_times": {"this_property": ["r²SCAN+rVV10 single point with electric field gradients (40 atoms, 81 k-points, spin-polarised): 80 s on 16 vCPUs (Intel Xeon).", "r²SCAN+rVV10 single point (40 atoms, 81 k-points, spin-polarised): 2.8 min on 16 vCPUs (Intel Xeon).", "Together these used 66 vCPU-minutes."]}}